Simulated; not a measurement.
{"formula": "Mg2Al2Po5", "space_group": "P-3m1", "property": "spin–orbit splittings at the band edges", "method": {"name": "r²SCAN with spin–orbit coupling", "program": "dft", "known_error": "In our tests on 11 semiconductors with no atom heavier than tellurium, r²SCAN's split-off energies were typically 5% under the measured ones (in Carrier and Wei, arXiv:cond-mat/0403409), while its gaps are usually too narrow, and its spin splittings have had only one test against measurement (Sakano et al., arXiv:1205.3005)."}, "notes": ["The bands, and so the gap, were made self-consistent with spin–orbit coupling, with no atom moved.", "The remaining notes are on the crystal's structure and ground state.", "Nearly all the compounds of Po from which the hull is built are copies of like elements' compounds, so a missing competing phase is likelier than usual.", "Without spin–orbit coupling, the gap in r²SCAN+rVV10 of a compound of Pb, Bi or Po can be far wider than the real one, as it is in PbTe and Bi₂Te₃.", "With spin–orbit coupling a gap in r²SCAN+rVV10 is usually too narrow, so it needn't be nearer the real one than the gap without."], "structure": {"cell": {"a": 4.353, "c": 17.894}, "sites": [["Mg", "2d", "1/3", "2/3", 0.0998], ["Al", "2d", "1/3", "2/3", 0.6684], ["Po", "1a", 0, 0, 0], ["Po", "2d", "1/3", "2/3", 0.4019], ["Po", "2d", "1/3", "2/3", 0.8146]], "relaxed_in": "r²SCAN+rVV10", "starting_structure": "a calculated one, made by putting other elements into a structure from the Materials Project or the Crystallography Open Database, with its cell estimated from like compounds, by learned potentials and a fit to DFT's volumes"}, "values": {"r²SCAN_gap_without_the_coupling_eV": 0.13, "r²SCAN_gap_with_the_coupling_eV": 0.0}, "ground_state": {"method": "r²SCAN+rVV10", "program": "dft", "energy_above_hull_meV_per_atom": 42, "magnetic_order": "none"}, "notes_on_the_results": {"notes": ["With the coupling any gap is under 0.05 eV in this functional, so there are no band edges to tell of."]}, "run_times": {"this_property": ["r²SCAN single point, 2 runs (9 atoms): 13 s (36 k-points) and 24 s (225 k-points) on 4 vCPUs (Intel Xeon).", "r²SCAN single point with band energies, 3 runs (9 atoms, 98 k-points): from 16 s (bands at 3 k-points) to 21 s (bands at 19 k-points) on 4 vCPUs, summing to 54 s.", "r²SCAN+SOC single point with band energies (9 atoms, 72 k-points, with a search for the band edges over many further k-points): 2.7 min on 16 vCPUs (AMD EPYC).", "Together these used 50 vCPU-minutes."]}}